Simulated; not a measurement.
{"title": "Selective deposition: MoCl₅ [molybdenum pentachloride] on a layer of the inhibitor aniline on bare Ta(110)", "layer": {"each_molecule_binds_by": "aniline → C₆H₆N* + ½ H₂", "molecules_in_the_full_cell": 3, "molecules_per_nm2": 2.4, "note": "The layer is taken as given here, whether or not it would form and last at a process's temperature."}, "notation": "A star marks what is bound to the surface, and an inhibitor's group is written as its formula in square brackets.", "series": [{"series": "Selective deposition: MoCl₅ [molybdenum pentachloride] on a layer of aniline on each surface", "what_changes": "the surface"}, {"series": "Selective deposition: each precursor on a layer of aniline on bare Ta(110)", "what_changes": "the precursor"}, {"series": "Selective deposition: MoCl₅ [molybdenum pentachloride] on a layer of each inhibitor on bare Ta(110)", "what_changes": "the inhibitor"}], "method": {"slab": "The slab was cut from the bulk crystal, with 4 atomic layers. The lowest 2 are held at the bulk's places. Learned potentials proposed the layer's packing. For this record DFT relaxed all but the 32 held atoms of the slab's 103 (Ta₆₄C₁₈H₁₈N₃), in a periodic cell of 11.41 by 11.41 Å at 109° (1.23 nm²) that is 27.5 Å high. Those atoms and that height are the full layer's.", "dft": "Plane-wave PAW DFT, with a cutoff of 510 eV (around which the plane waves fade out), a 3×3 mesh of k-points shifted from Γ by 0.5 and 0.5 of a step, Gaussian smearing of 0.2 eV and a dipole correction. Each gas is one molecule in a box, at the same cutoff. Structures were converged on r²SCAN+rVV10's own forces, to 0.05 eV/Å, or at worst 0.1, unless a doubt says otherwise, by our optimiser, in which a learned potential only chooses the next point. Each energy is then a single point with a search for lower electronic states, magnetic ones included. The values in optB88-vdW and rev-vdW-DF2 are such single points on r²SCAN+rVV10's structures, and not those methods' own minima or saddles. The values on a finer k-mesh are single points on the same structures.", "search": "The structures were proposed by the potential PET-MAD (PET-MAD-S 1.6, learned from r²SCAN without spin), with D3(BJ) added. For binding, the whole precursor was dropped on the layer from up to 32 starts, and the lowest were briefly annealed with the layer. A reaction's own start counts as bound too, unless the potential's way in to it has a hump that would hinder it. A lower start behind such a hump is noted, or listed as a reaction if it binds by over 1.8 eV. Each search's energies count from the lowest, in DFT, of a few forms of the layer alone, among them any lower one that it had itself made. These reactions were searched, unless a note says otherwise: the sort that is fastest on the clean face and up to two others, at the roomiest places that the layer leaves, and the likeliest of a few sorts of attack on the inhibitor. For each, the precursor was lowered into the layer from up to 32 starts, held with its bonds half made, and annealed. The lowest structures were climbed to saddles, or scanned along those bonds. Where the top was low, the precursor was also drawn back out by stages, to look for a higher point on its way in. DFT then converged the best path's top and its products, but didn't follow the path between them. A saddle has a negative curvature in DFT along the reacting bonds, and may have soft unstable motions besides. Where none was reached, the top is a structure that springs held, without the springs' energy, which can lie above or below the true saddle. Where the way in has a top too, the values are for the one whose free energy at 500 K is estimated to be higher, and each rate takes whichever is higher by its own method and temperature. A second learned potential also annealed some of the best structures, and its structure is used where DFT found that clearly lower. A lower pose or path, or another reaction altogether, may exist.", "warnings": "The optimiser's points go through the program's interface for dynamics, which can warn of a trajectory's energy whenever the search jumps to an unrelated structure. A real change of electronic state at a given structure shows against its single point, and is then listed as a doubt.", "states": "All of these are r²SCAN+rVV10's, unless a key names another method. An atom's number is its place in the cell, and a bonded neighbour is any atom within about 1.3 times the sum of the covalent radii, which at a saddle can be a mere contact. Energies count from the surface before the step, with any arriving gas far away. Atoms' moments are Hirshfeld's. The dipole is the whole cell's, and is positive where its positive end is on top. The room above a site is the mean distance to the inhibitors' nearest heavy atom from points 1.5, 3 and 4.5 Å above it, each counted up to 6 Å. Positions are those of the precursor and the atoms that hold it, with the vacuum along +z.", "rates": "Rates are by transition-state theory, from each named method's energies on r²SCAN+rVV10's structures, with a value for each temperature. The spread is the range of the methods' logarithms. rev-vdW-DF2 and optB88-vdW are close kin, so their agreement shows little. Gases are ideal, with their translation, rigid rotation, symmetry number and spin. Vibrations from the clean face are r²SCAN+rVV10's harmonic ones for the same sort of state without the inhibitor, so they leave out any entropy that crowding takes. Estimated vibrations come from a rule of ours, which turns a gas's rigid motions into soft vibrations and is fitted to calculated ones, so their prefactors are only typical ones. On 919 calculated states, most of them outside that fit, it misses the free energy's thermal part by 12% on average (about 13-fold in a rate at 280 °C), and by far more with bulky ligands, so it's shifted to match a like calculated state where there is one. Every site is taken to cover 0.2 nm², to match the calculated one, to ignore its neighbours and to trap each molecule that strikes it while it's empty. Desorption follows from that by detailed balance. “At once” marks a constant over kT/h, about 10¹³ s⁻¹, where this theory fails and no spread is given. A reaction's rate is how fast an unreacted site is converted for good, if that were its only reaction. A product can fall back until its by-product leaves, or until a further step uses it up, which is assumed to take a second. Only the time that a site spends unreacted is counted, so a rate can exceed that step's. A reaction with no barrier, whose product lies below the bound molecule, is taken straight from the gas, with no wait as that molecule, so its rate is an upper limit. The rate includes the wait for a molecule, so it can't exceed the collisions, and methods that all reach that limit may still differ on the barrier. Tunnelling, other conformers and a weakly bound molecule's free gliding are left out, so the spread isn't the whole error. These are single steps on an ideal face, and not rates of growth."}, "known_errors": ["This method's transition states missed our check against measurements: r²SCAN+rVV10 put 18 of 19, mostly of small molecules on silicon and metals, lower against the gas than experiments do, and was off by 0.38 eV on average (76% of their mean size, or 3.7 decades in a rate at 250 °C), and rev-vdW-DF2 by 0.30 eV (59%). A second check judged r²SCAN+rVV10's mean errors by pass marks that we fixed beforehand. Its measurements are mostly of small molecules, and its desorptions mostly of weakly bound ones, near 200 K. The 55 free-energy barriers to desorption from metals were 22% off, mostly too high, which passes, but is no better than guessing one value for all (rev-vdW-DF2 was 30% off, mostly too low, and misses). Without Au and Ag r²SCAN+rVV10's error is 32%, which would miss. The 31 on bare oxides and graphite were 18% off, which passes (rev-vdW-DF2 was 29% off, and misses). The 20 prefactors of desorption were 1.5 decades off, mostly too high, which only just passes, but is no better than guessing one value for all. The 16 free-energy barriers to a first reaction on metals were 26% off, mostly too low, which misses (rev-vdW-DF2 was 26% off, mostly too low, and misses). The 14 free-energy barriers to a layer's decomposition on metals were 51% off, mostly too high, which misses, and is no better than guessing one value for all (rev-vdW-DF2 was 50% off, and misses). The worst was four times too high, in a perfect layer that left its fragments no free site, and 3 more layers gave no value. The 10 chances that a precursor reacts at a collision were 4.2 decades off, too high in 8, which misses, and is no better than guessing one value for all (rev-vdW-DF2 was 4.0 decades off, too high in 8, and misses). About half of those references are our estimates from the dose that saturates a face, whereas the calculation is for its best site. The 12 chances that H₂ or CH₄ reacts at a collision with a metal were 1.6 decades off, too high in 12, which passes (rev-vdW-DF2 was 1.0 decades off, too high in 10, and passes). The 43 full layers' densities were 27% off, which misses. On metals the outcome was right for 42 of 43 molecules that react on heating, and 18 of 27 that leave whole, which misses. Another 5 of its slowest cases hadn't ended. No rate was checked for a precursor of Mo, Ru or Hf, on a native oxide, or for any precursor on a layer.", "The layer is one packing in a small periodic cell, on an ideal slab, and a missing molecule repeats in every cell. A real layer has a range of gaps, and boundaries and dirt, and can spread aside to make room. A co-reactant can also change it, as by hydrolysing a silane's remaining ligands. So these numbers don't say whether a real film grows. No barrier in a layer has been checked against a measurement.", "Forty cases on layers were searched again, from another seed and with twice the effort. In r²SCAN+rVV10, 76 bound states moved by 0.06 eV on average (5% of the binding), and three were lower by 0.2 to 0.9 eV. 126 reactions' tops moved by 0.15 eV (13% of their mean distance from the gas's level): 12 were lower by 0.2 to 1.3 eV, and 14 higher by 0.2 to 1.0. So the fastest rate at 250 °C moved over a hundredfold on 17 of 75 faces. Both searches share their potentials and their rules for sites, and can miss the same path.", "Outside the rates, energies are electronic ones, extrapolated to no smearing, with no zero-point, thermal or entropy terms and no spin–orbit coupling. They hold for this slab and coverage, and the slab's size wasn't varied for this case.", "These are calculated steps on ideal slabs, and no forecast of whether or where a film grows, even where the methods agree. A rule that we built on such steps called 22 of 50 published cases of selective deposition rightly (44%), where always saying “no selectivity” gets 25."], "on_the_full_layer": {"the_layer_alone": {"room_above_the_roomiest_site_Å": 2.4, "work_function_eV": 3.0, "dipole_e_Å": 1.35}, "binding": {"doubts": ["Some of these results are doubtful; see the notes after them."], "value": {"quantity": "adsorption energy of the whole precursor, which is negative where it binds", "eV": {"r²SCAN+rVV10": -2.49, "optB88-vdW": -2.27, "rev-vdW-DF2": -2.01, "r²SCAN+rVV10 on a finer k-mesh": -2.49}, "agreement": "The slab's 3 methods with dispersion agree on the sign, and span 0.48 eV, or 19% of r²SCAN+rVV10's value."}, "held_by": "the charge that it has traded with the surface, with hydrogen bonding of its Cl to an inhibitor's H", "shortest_distances_Å": {"its Cl to an inhibitor's H": 2.44}, "height_of_its_Mo_above_the_undisturbed_layer's_highest_heavy_atom_Å": 2.8, "bader_charge_of_the_bound_molecule_e": -0.89, "notes_on_the_results": {"doubts": ["The bound precursor is partly or wholly an ion, with no bond to the face or the layer. Such ions repel, so this binding holds only for about one to a cell, and doesn't show that they would fill the sites. No hybrid checked that transfer of charge, which semilocal functionals tend to overstate."]}}, "reactions": [{"sort": "scission of its Mo–Cl bond", "equation": "MoCl₅ → MoCl₄* + Cl*", "outcome": "No barrier to the change of bonds was calculated, since in the learned potential this path's top lay over 0.4 eV under the gas, and the precursor didn't stay whole at its start.", "doubts": ["Some of these results are doubtful; see the notes after them."], "values": [{"quantity": "reaction energy with all the products on the surface, from the layer and the gas apart", "eV": {"r²SCAN+rVV10": -2.72, "optB88-vdW": -2.15, "rev-vdW-DF2": -1.95, "r²SCAN+rVV10 on a finer k-mesh": -2.72}, "agreement": "The slab's 3 methods with dispersion agree on the sign, and span 0.77 eV, or 28% of r²SCAN+rVV10's value."}], "states": [{"state": "the products on the surface", "energy_eV": -2.72, "lengths_Å": {"Mo104–Cl106": 3.48, "Cl106–Ta49": 2.68}, "height_of_its_Mo_above_the_undisturbed_layer's_highest_heavy_atom_Å": 2.7, "bonded_neighbours_Å": {"Ta49": "C82 2.60, C70 2.66, Cl106 2.68, 10 Ta at 2.81 to 3.44", "Mo104": "Cl107 2.26, Cl108 2.30, Cl109 2.36, Cl105 2.41", "Cl106": "Ta64 2.46, Ta61 2.55, Ta49 2.68"}, "bader_charges_e": {"Ta49": 0.41, "Mo104": 1.62, "Cl106": -0.72}, "moments_muB": {"cell": 2.88, "Ta49": 0.0, "Mo104": 2.35, "Cl106": 0.01}, "work_function_eV": 5.2, "dipole_e_Å": -0.14}], "positions_Å": {"the products on the surface": "Ta49 3.85 5.32 13.06; Ta61 0.93 5.46 12.93; Ta64 1.82 2.55 12.99; Mo104 1.24 5.03 18.04; Cl105 -0.86 5.85 17.19; Cl106 2.13 4.20 14.79; Cl107 1.10 6.02 20.07; Cl108 0.61 2.83 17.88; Cl109 3.59 4.93 17.81"}, "notes_on_the_results": {"doubts": ["Its product has a MoCl₄ with no bond to the face or the layer. Whether that would stay wasn't calculated."]}}, {"sort": "the reaction of a pose as DFT relaxed it", "equation": "MoCl₅ → its products* (Mo–Cl parted)", "outcome": "A pose that the learned potential had reached from the gas, with springs keeping the precursor whole, reacted as DFT relaxed it. No barrier before that pose was searched for.", "doubts": ["Some of these results are doubtful; see the notes after them."], "values": [{"quantity": "reaction energy with all the products on the surface, from the layer and the gas apart", "eV": {"r²SCAN+rVV10": -2.72, "optB88-vdW": -2.16, "rev-vdW-DF2": -1.94, "r²SCAN+rVV10 on a finer k-mesh": -2.72}, "agreement": "The slab's 3 methods with dispersion agree on the sign, and span 0.78 eV, or 29% of r²SCAN+rVV10's value."}], "states": [{"state": "the products on the surface", "energy_eV": -2.72, "height_of_its_Mo_above_the_undisturbed_layer's_highest_heavy_atom_Å": 2.7, "bonded_neighbours_Å": {"Mo104": "Cl107 2.26, Cl108 2.30, Cl109 2.36, Cl105 2.41"}, "bader_charges_e": {"Mo104": 1.62}, "moments_muB": {"cell": 2.88, "Mo104": 2.35}, "work_function_eV": 5.2, "dipole_e_Å": -0.14}], "notes_on_the_results": {"doubts": ["Its product has a MoCl₄ with no bond to the face or the layer. Whether that would stay wasn't calculated."]}}], "not_searched": ["No further reaction was searched, since in the learned potential the precursor reacts freely with the face itself."], "rates": {"celsius": [250, 400, 550], "gas_pressure_Pa": 10, "log10_collisions_with_a_site_per_second": [4.1, 4.1, 4.0], "the_whole_molecule": {"vibrations": "estimated", "entropy_of_adsorption_J_per_mol_K_at_400_C_and_1_bar": -172, "desorption": {"log10_prefactor_per_second_at_400_C": 16.8, "arrhenius_activation_energy_eV_at_400_C": {"r²SCAN+rVV10": 2.34, "rev-vdW-DF2": 1.87, "optB88-vdW": 2.12}, "log10_rate_constant_per_second": {"r²SCAN+rVV10": [-5.8, -0.7, 2.5], "rev-vdW-DF2": [-1.2, 2.9, 5.4], "optB88-vdW": [-3.6, 1.0, 3.8], "spread": [4.6, 3.6, 2.9]}}, "log10_share_of_sites_taken_if_it_did_not_react": {"r²SCAN+rVV10": [0.0, 0.0, 0.0], "rev-vdW-DF2": [0.0, 0.0, -1.4], "optB88-vdW": [0.0, 0.0, -0.2], "spread": [0.0, 0.0, 1.4]}}, "reactions": [{"equation": "MoCl₅ → MoCl₄* + Cl*", "note": "No barrier was found on the path to its product. By r²SCAN+rVV10 at 550 °C its product mostly falls back, so its rate rests on the assumed further step, and would be higher if that is quicker.", "vibrations": "from the clean face and estimated", "log10_rate_of_first_reaching_its_product_per_site_per_second": {"r²SCAN+rVV10": [4.1, 4.1, 4.0], "rev-vdW-DF2": [4.1, 4.1, 4.0], "optB88-vdW": [4.1, 4.1, 4.0], "spread": [0.0, 0.0, 0.0]}, "log10_rate_per_site_per_second_if_it_were_the_only_reaction": {"r²SCAN+rVV10": [4.1, 3.9, 0.9], "rev-vdW-DF2": [2.6, -1.4, -3.9], "optB88-vdW": [4.0, 0.2, -2.6], "spread": [1.5, 5.3, 4.8]}}, {"equation": "MoCl₅ → its products* (Mo–Cl parted)", "note": "No barrier was found on the path to its product. By r²SCAN+rVV10 at 550 °C its product mostly falls back, so its rate rests on the assumed further step, and would be higher if that is quicker.", "vibrations": "estimated", "log10_rate_per_site_per_second_if_it_were_the_only_reaction": {"r²SCAN+rVV10": [4.1, 3.9, 0.9], "rev-vdW-DF2": [2.6, -1.4, -3.9], "optB88-vdW": [4.0, 0.2, -2.6], "spread": [1.5, 5.3, 4.8]}}]}}, "on_the_layer_with_one_molecule_missing": {"the_layer_alone": {"room_above_the_roomiest_site_Å": 3.7, "work_function_eV": 3.43, "dipole_e_Å": 1.07}, "binding": {"value": {"quantity": "adsorption energy of the whole precursor, which is negative where it binds", "eV": {"r²SCAN+rVV10": -7.59, "optB88-vdW": -6.61, "rev-vdW-DF2": -6.62, "r²SCAN+rVV10 on a finer k-mesh": -7.58}, "agreement": "The slab's 3 methods with dispersion agree on the sign, and span 0.98 eV, or 13% of r²SCAN+rVV10's value."}, "held_by": "bonding of its Mo to the face's Ta and bonding of its Cl to the face's Ta", "shortest_distances_Å": {"its Cl to the face's Ta": 2.44, "its Mo to the face's Ta": 2.7}, "height_of_its_Mo_above_the_undisturbed_layer's_highest_heavy_atom_Å": -0.3, "bader_charge_of_the_bound_molecule_e": -2.37}, "reactions": [{"sort": "scission of its Mo–Cl bond", "equation": "MoCl₅ → MoCl₄* + Cl*"}, {"sort": "the reaction of a pose as DFT relaxed it", "equation": "MoCl₅ → its products* (Mo–Cl parted)", "outcome": "A pose that the learned potential had reached from the gas, with springs keeping the precursor whole, reacted as DFT relaxed it. No barrier before that pose was searched for.", "values": [{"quantity": "reaction energy with all the products on the surface, from the layer and the gas apart", "eV": {"r²SCAN+rVV10": -7.84, "optB88-vdW": -6.88, "rev-vdW-DF2": -6.92, "r²SCAN+rVV10 on a finer k-mesh": -7.84}, "agreement": "The slab's 3 methods with dispersion agree on the sign, and span 0.96 eV, or 12% of r²SCAN+rVV10's value."}], "states": [{"state": "the products on the surface", "energy_eV": -7.84, "height_of_its_Mo_above_the_undisturbed_layer's_highest_heavy_atom_Å": -0.2, "bonded_neighbours_Å": {"Mo91": "Cl95 2.37, Cl92 2.44, Cl93 2.49, Cl96 2.50, Ta56 2.58, Ta53 2.85, Ta57 2.92"}, "bader_charges_e": {"Mo91": 0.67}, "moments_muB": {"cell": 0.55, "Mo91": 0.65}, "work_function_eV": 3.96, "dipole_e_Å": 0.7}], "positions_Å": {"the products on the surface": "Ta49 3.83 5.26 12.95; Ta52 4.66 2.58 12.90; Ta53 6.72 5.37 12.81; Ta56 7.55 2.70 12.94; Ta57 9.43 5.39 13.12; Ta60 10.31 2.72 13.00; Ta61 12.45 5.52 12.96; Ta64 13.33 2.69 12.97; Mo91 7.77 4.06 15.12; Cl92 9.34 5.86 15.61; Cl93 5.71 5.47 15.12; Cl94 11.76 3.90 14.71; Cl95 8.91 2.68 16.67; Cl96 5.94 2.35 15.09"}}], "not_searched": ["No further reaction was searched, since in the learned potential the precursor reacts freely with the face itself."], "note_on_the_rates": "The bound precursor hardly leaves at these temperatures, so its metal is taken up however slowly it then reacts.", "rates": {"celsius": [250, 400, 550], "gas_pressure_Pa": 10, "log10_collisions_with_a_site_per_second": [4.1, 4.1, 4.0], "the_whole_molecule": {"vibrations": "estimated", "entropy_of_adsorption_J_per_mol_K_at_400_C_and_1_bar": -213, "desorption": {"log10_prefactor_per_second_at_400_C": 19.0, "arrhenius_activation_energy_eV_at_400_C": {"r²SCAN+rVV10": 7.45, "rev-vdW-DF2": 6.48, "optB88-vdW": 6.47}, "log10_rate_constant_per_second": {"r²SCAN+rVV10": [-52.9, -36.8, -26.7], "rev-vdW-DF2": [-43.5, -29.5, -20.7], "optB88-vdW": [-43.4, -29.5, -20.7], "spread": [9.5, 7.3, 6.0]}}, "log10_share_of_sites_taken_if_it_did_not_react": {"r²SCAN+rVV10": [0.0, 0.0, 0.0], "rev-vdW-DF2": [0.0, 0.0, 0.0], "optB88-vdW": [0.0, 0.0, 0.0], "spread": [0.0, 0.0, 0.0]}}, "reactions": [{"equation": "MoCl₅ → MoCl₄* + Cl*"}, {"equation": "MoCl₅ → its products* (Mo–Cl parted)", "note": "No barrier was found on the path to its product, so its rate is an upper limit.", "vibrations": "estimated", "log10_chance_that_a_colliding_molecule_reacts_before_it_leaves": {"r²SCAN+rVV10": [0.0, 0.0, 0.0], "rev-vdW-DF2": [0.0, 0.0, 0.0], "optB88-vdW": [0.0, 0.0, 0.0], "spread": [0.0, 0.0, 0.0]}, "log10_rate_per_site_per_second_if_it_were_the_only_reaction": {"r²SCAN+rVV10": [4.1, 4.1, 4.0], "rev-vdW-DF2": [4.1, 4.1, 4.0], "optB88-vdW": [4.1, 4.1, 4.0], "spread": [0.0, 0.0, 0.0]}}]}}, "run_times": ["annealing of the layer with the learned potential PET-MAD and D3(BJ), 2 runs (90 to 103 atoms): 131 to 176 s each on 16 vCPUs (Intel Xeon).", "search for the precursor's poses on the layer with the learned potential PET-MAD and D3(BJ), 2 runs (96 to 109 atoms): 464 to 477 s each on 16 vCPUs (AMD EPYC, Intel Xeon).", "search for the precursor's reaction in the layer with the learned potential PET-MAD and D3(BJ), 2 runs (96 to 109 atoms): 964 to 1,319 s each on 16 vCPUs (AMD EPYC, Intel Xeon).", "r²SCAN+rVV10 relaxation of a molecule in the DFT code, with the learned potential PET-MAD choosing the steps (6 atoms): 102 s on 8 vCPUs (AMD EPYC).", "r²SCAN+rVV10 single point of a molecule in the DFT code, with a search for lower electronic states, 2 runs (6 atoms): 48 to 49 s each on 8 vCPUs (AMD EPYC).", "r²SCAN+rVV10 relaxation, with the learned potential PET-MAD choosing the steps, 7 runs (96 to 109 atoms): 1,510 to 6,307 s each on 32 vCPUs (Intel Xeon).", "anneals by molecular dynamics, and relaxations with a learned potential, and not DFT, 3 runs (96 to 109 atoms): 82 to 113 s each on one shared H100.", "r²SCAN+rVV10 relaxation, with the learned potential PET-MAD choosing the steps, 3 runs (90 to 103 atoms): 137 to 743 s each on 16 vCPUs (AMD EPYC, Intel Xeon).", "r²SCAN+rVV10 single point, with a search for lower electronic states, 2 runs (90 to 103 atoms): 4,472 to 6,776 s each on 16 vCPUs (Intel Xeon).", "r²SCAN+rVV10 single point, with a search for lower electronic states, 14 runs (96 to 109 atoms): 620 to 3,131 s each on 32 vCPUs (AMD EPYC, Intel Xeon).", "rev-vdW-DF2 single point, with a search for lower electronic states, 2 runs (90 to 103 atoms): 1,705 to 2,623 s each on 16 vCPUs (Intel Xeon).", "optB88-vdW single point, with a search for lower electronic states, 2 runs (90 to 103 atoms): 3,283 to 3,384 s each on 16 vCPUs (Intel Xeon).", "r²SCAN+rVV10 single point, with a search for lower electronic states, 2 runs (90 to 103 atoms): 1,668 to 4,029 s each on 60 vCPUs (AMD EPYC, Intel Xeon).", "rev-vdW-DF2 single point of a molecule in the DFT code, with a search for lower electronic states (6 atoms): 35 s on 8 vCPUs (AMD EPYC).", "optB88-vdW single point of a molecule in the DFT code, with a search for lower electronic states (6 atoms): 52 s on 8 vCPUs (AMD EPYC).", "rev-vdW-DF2 single point, with a search for lower electronic states, 7 runs (96 to 109 atoms): 349 to 1,466 s each on 32 vCPUs (AMD EPYC, Intel Xeon).", "optB88-vdW single point, with a search for lower electronic states, 7 runs (96 to 109 atoms): 379 to 1,414 s each on 32 vCPUs (AMD EPYC, Intel Xeon).", "a run of the DFT code that needed more memory, 7 runs (96 to 109 atoms): 581 to 3,918 s each on 60 vCPUs (AMD EPYC, Intel Xeon).", "r²SCAN+rVV10 search for a saddle in the DFT code, with the learned potential PET-MAD choosing the steps (96 atoms): 1,304 s on 32 vCPUs (AMD EPYC)."]}